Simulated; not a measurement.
{"material": "amorphous Lu₀.₆B₀.₄O₁.₅ on GaN", "family": "amorphous insulators on GaN and silicon carbide", "design": {"channel": "GaN", "host": "Lu", "guest": "B", "share": 0.4, "nitrogen": 0}, "what": "one periodic stack of amorphous Lu₀.₆B₀.₄O₁.₅ and GaN(0001), with two interfaces", "formula": "Ga120Lu28B18H18N120O78", "method": "Quenched from the melt with the learned potential PET-MAD, and partly relaxed in r²SCAN with the channel's inner planes held. The barriers use this stack's line-up, HSE06 edges for the channel, and dielectric-dependent PBE0 edges for the vibrating glass. The channel is two mirrored halves, whose backs are capped with hydrogen and face each other across a gap.", "check_against_measurements": {"summary": "Barriers for holes were compared with 18 photoemission values from three groups, mostly of simple oxides on GaN. A change of insulator within one group's values was 0.63 eV off, against 1.03 eV for predicting no change, but among the metal oxides alone it was hardly better than predicting no change. Barriers for electrons failed the same check (1.6 eV off, no better than no change), and oxynitrides, the interface's own dipole and the other properties are unchecked.", "properties": {"barrier for holes": {"bar": "missed, with an error in a change of 0.63 eV, where 0.5 was allowed and predicting no change gives 1.03", "least_change_taken_as_resolved": "0.65 eV"}}, "failed": {"barrier for electrons": "an error in a change of 1.63 eV, against a bar of 0.50 and 1.60 for predicting no change"}}, "known_limit": "Against 12 measured cases on GaN and SiC, ten of this method's conduction edges were within about 0.8 eV, as often high as low. MgO's was about 3 eV too low, and that of an oxide of Al and Ti 1.5 eV too high. So a change in the barrier for electrons between insulators was no better than predicting none.", "caveats": ["By our own rule, a cell is partly crystallised if its cations' strongest Bragg peak is over half a perfect crystal's. Glassy ones have 0.15 to 0.4 of it, and some lie between.", "The hybrid's gaps of these glasses can miss those of real films by about 2 eV either way. Silica's is 9.9 eV against a measured 8.9 (Afanas'ev and Stesmans, 2000), and MgO's barriers on GaN are 2.3 eV for holes and 0.1 for electrons, against a measured 1.2 and 2.8 (Supardan and colleagues, 2019)."], "quench_ps": 13.8, "partly_crystallised": false, "strongest_bragg_peak_of_the_cations": 0.204, "barriers_ev": {"electrons": 2.212, "holes": 1.428}, "r2scan_gap_at_one_k_point_ev": 2.375, "largest_force_left_ev_angstrom": 0.182, "structure_from_learned_potential": {"lattice_angstrom": [[9.567, 5.524, 0.0], [-9.567, 5.524, 0.0], [0.0, 0.0, 45.542]], "sites_fractional": [["Ga", 0.0009, 0.5024, 0.6173], ["Ga", 0.1693, 0.836, 0.6184], ["Ga", 0.9982, 0.0071, 0.6186], ["Ga", 0.1666, 0.3339, 0.6128], ["Ga", 0.3362, 0.6712, 0.6143], ["Ga", 0.3287, 0.1661, 0.6147], ["Ga", 0.4977, 0.4981, 0.6074], ["Ga", 0.6695, 0.8301, 0.6149], ["Ga", 0.5017, 0.0033, 0.6167], ["Ga", 0.6676, 0.3345, 0.6169], ["Ga", 0.8369, 0.6688, 0.6154], ["Ga", 0.8319, 0.1694, 0.6185], ["N", 0.1658, 0.6677, 0.6021], ["N", 0.3336, 0.0005, 0.602], ["N", 0.1634, 0.1653, 0.6007], ["N", 0.335, 0.504, 0.5997], ["N", 0.5059, 0.8374, 0.6022], ["N", 0.5006, 0.3326, 0.6013], ["N", 0.6678, 0.6641, 0.601], ["N", 0.8309, 0.0022, 0.6026], ["N", 0.6675, 0.1689, 0.6022], ["N", 0.8345, 0.5018, 0.6027], ["N", 0.0021, 0.8397, 0.6036], ["N", 0.9968, 0.3342, 0.6023], ["Ga", 0.1656, 0.6669, 0.5594], ["Ga", 0.3331, 0.999, 0.5594], ["Ga", 0.1656, 0.1653, 0.5586], ["Ga", 0.3319, 0.5006, 0.5572], ["Ga", 0.5012, 0.8347, 0.5591], ["Ga", 0.5003, 0.3311, 0.558], ["Ga", 0.6687, 0.6682, 0.5576], ["Ga", 0.8342, 0.0016, 0.5597], ["Ga", 0.6671, 0.1664, 0.5595], ["Ga", 0.8338, 0.5, 0.5594], ["Ga", 0.0017, 0.8356, 0.5601], ["Ga", 0.9981, 0.3331, 0.5594], ["N", 0.0, 0.5, 0.545], ["N", 0.1667, 0.8333, 0.545], ["N", 0.0, 0.0, 0.545], ["N", 0.1667, 0.3333, 0.545], ["N", 0.3333, 0.6667, 0.545], ["N", 0.3333, 0.1667, 0.545], ["N", 0.5, 0.5, 0.545], ["N", 0.6667, 0.8333, 0.545], ["N", 0.5, 0.0, 0.545], ["N", 0.6667, 0.3333, 0.545], ["N", 0.8333, 0.6667, 0.545], ["N", 0.8333, 0.1667, 0.545], ["Ga", 0.0, 0.5, 0.502], ["Ga", 0.1667, 0.8333, 0.502], ["Ga", 0.0, 0.0, 0.502], ["Ga", 0.1667, 0.3333, 0.502], ["Ga", 0.3333, 0.6667, 0.502], ["Ga", 0.3333, 0.1667, 0.502], ["Ga", 0.5, 0.5, 0.502], ["Ga", 0.6667, 0.8333, 0.502], ["Ga", 0.5, 0.0, 0.502], ["Ga", 0.6667, 0.3333, 0.502], ["Ga", 0.8333, 0.6667, 0.502], ["Ga", 0.8333, 0.1667, 0.502], ["N", 0.1667, 0.6667, 0.488], ["N", 0.3333, 1.0, 0.488], ["N", 0.1667, 0.1667, 0.488], ["N", 0.3333, 0.5, 0.488], ["N", 0.5, 0.8333, 0.488], ["N", 0.5, 0.3333, 0.488], ["N", 0.6667, 0.6667, 0.488], ["N", 0.8333, 1.0, 0.488], ["N", 0.6667, 0.1667, 0.488], ["N", 0.8333, 0.5, 0.488], ["N", 0.0, 0.8333, 0.488], ["N", 1.0, 0.3333, 0.488], ["Ga", 0.1667, 0.6667, 0.445], ["Ga", 0.3333, 1.0, 0.445], ["Ga", 0.1667, 0.1667, 0.445], ["Ga", 0.3333, 0.5, 0.445], ["Ga", 0.5, 0.8333, 0.445], ["Ga", 0.5, 0.3333, 0.445], ["Ga", 0.6667, 0.6667, 0.445], ["Ga", 0.8333, 1.0, 0.445], ["Ga", 0.6667, 0.1667, 0.445], ["Ga", 0.8333, 0.5, 0.445], ["Ga", 0.0, 0.8333, 0.445], ["Ga", 1.0, 0.3333, 0.445], ["N", 0.0, 0.5, 0.4309], ["N", 0.1667, 0.8333, 0.4309], ["N", 0.0, 0.0, 0.4309], ["N", 0.1667, 0.3333, 0.4309], ["N", 0.3333, 0.6667, 0.4309], ["N", 0.3333, 0.1667, 0.4309], ["N", 0.5, 0.5, 0.4309], ["N", 0.6667, 0.8333, 0.4309], ["N", 0.5, 0.0, 0.4309], ["N", 0.6667, 0.3333, 0.4309], ["N", 0.8333, 0.6667, 0.4309], ["N", 0.8333, 0.1667, 0.4309], ["Ga", 0.0, 0.5, 0.388], ["Ga", 0.1667, 0.8333, 0.388], ["Ga", 0.0, 0.0, 0.388], ["Ga", 0.1667, 0.3333, 0.388], ["Ga", 0.3333, 0.6667, 0.388], ["Ga", 0.3333, 0.1667, 0.388], ["Ga", 0.5, 0.5, 0.388], ["Ga", 0.6667, 0.8333, 0.388], ["Ga", 0.5, 0.0, 0.388], ["Ga", 0.6667, 0.3333, 0.388], ["Ga", 0.8333, 0.6667, 0.388], ["Ga", 0.8333, 0.1667, 0.388], ["N", 0.1667, 0.6667, 0.3739], ["N", 0.3333, 1.0, 0.3739], ["N", 0.1667, 0.1667, 0.3739], ["N", 0.3333, 0.5, 0.3739], ["N", 0.5, 0.8333, 0.3739], ["N", 0.5, 0.3333, 0.3739], ["N", 0.6667, 0.6667, 0.3739], ["N", 0.8333, 1.0, 0.3739], ["N", 0.6667, 0.1667, 0.3739], ["N", 0.8333, 0.5, 0.3739], ["N", 0.0, 0.8333, 0.3739], ["N", 1.0, 0.3333, 0.3739], ["H", 0.3333, 1.0, 0.3515], ["H", 0.1667, 0.1667, 0.3515], ["H", 0.3333, 0.5, 0.3515], ["H", 0.5, 0.8333, 0.3515], ["H", 0.6667, 0.6667, 0.3515], ["H", 0.6667, 0.1667, 0.3515], ["H", 0.8333, 0.5, 0.3515], ["H", 0.0, 0.8333, 0.3515], ["H", 1.0, 0.3333, 0.3515], ["Ga", 0.0015, 0.5016, 0.0007], ["Ga", 0.1677, 0.8363, 0.9981], ["Ga", 0.004, 0.0058, 0.9997], ["Ga", 0.171, 0.3374, 0.0038], ["Ga", 0.3329, 0.6626, 0.0024], ["Ga", 0.3417, 0.1707, 0.9985], ["Ga", 0.4956, 0.5027, 0.9988], ["Ga", 0.6713, 0.8337, 0.9985], ["Ga", 0.4975, 0.9968, 0.9998], ["Ga", 0.6694, 0.3368, 0.0013], ["Ga", 0.8335, 0.6645, 0.0025], ["Ga", 0.8333, 0.1675, 0.0014], ["N", 0.167, 0.6701, 0.0138], ["N", 0.3335, 0.001, 0.0139], ["N", 0.1725, 0.1682, 0.0139], ["N", 0.3357, 0.5012, 0.0171], ["N", 0.5033, 0.8318, 0.0137], ["N", 0.503, 0.3392, 0.0133], ["N", 0.6661, 0.6654, 0.0133], ["N", 0.8355, 0.0004, 0.0144], ["N", 0.664, 0.1667, 0.0137], ["N", 0.8348, 0.5003, 0.016], ["N", 0.0006, 0.8354, 0.0131], ["N", 0.0004, 0.3351, 0.0148], ["Ga", 0.1666, 0.6676, 0.0568], ["Ga", 0.3333, 0.0001, 0.0566], ["Ga", 0.1678, 0.1662, 0.0569], ["Ga", 0.3344, 0.5005, 0.0585], ["Ga", 0.5011, 0.8334, 0.0567], ["Ga", 0.5, 0.3344, 0.0565], ["Ga", 0.6657, 0.6663, 0.0567], ["Ga", 0.8335, 0.9994, 0.057], ["Ga", 0.6659, 0.1665, 0.057], ["Ga", 0.8335, 0.4998, 0.058], ["Ga", 0.0009, 0.8341, 0.0566], ["Ga", 0.9997, 0.3338, 0.0575], ["N", 0.0, 0.5, 0.0711], ["N", 0.1667, 0.8333, 0.0711], ["N", 0.0, 0.0, 0.0711], ["N", 0.1667, 0.3333, 0.0711], ["N", 0.3333, 0.6667, 0.0711], ["N", 0.3333, 0.1667, 0.0711], ["N", 0.5, 0.5, 0.0711], ["N", 0.6667, 0.8333, 0.0711], ["N", 0.5, 0.0, 0.0711], ["N", 0.6667, 0.3333, 0.0711], ["N", 0.8333, 0.6667, 0.0711], ["N", 0.8333, 0.1667, 0.0711], ["Ga", 0.0, 0.5, 0.1141], ["Ga", 0.1667, 0.8333, 0.1141], ["Ga", 0.0, 0.0, 0.1141], ["Ga", 0.1667, 0.3333, 0.1141], ["Ga", 0.3333, 0.6667, 0.1141], ["Ga", 0.3333, 0.1667, 0.1141], ["Ga", 0.5, 0.5, 0.1141], ["Ga", 0.6667, 0.8333, 0.1141], ["Ga", 0.5, 0.0, 0.1141], ["Ga", 0.6667, 0.3333, 0.1141], ["Ga", 0.8333, 0.6667, 0.1141], ["Ga", 0.8333, 0.1667, 0.1141], ["N", 0.1667, 0.6667, 0.1281], ["N", 0.3333, 1.0, 0.1281], ["N", 0.1667, 0.1667, 0.1281], ["N", 0.3333, 0.5, 0.1281], ["N", 0.5, 0.8333, 0.1281], ["N", 0.5, 0.3333, 0.1281], ["N", 0.6667, 0.6667, 0.1281], ["N", 0.8333, 1.0, 0.1281], ["N", 0.6667, 0.1667, 0.1281], ["N", 0.8333, 0.5, 0.1281], ["N", 0.0, 0.8333, 0.1281], ["N", 1.0, 0.3333, 0.1281], ["Ga", 0.1667, 0.6667, 0.1711], ["Ga", 0.3333, 1.0, 0.1711], ["Ga", 0.1667, 0.1667, 0.1711], ["Ga", 0.3333, 0.5, 0.1711], ["Ga", 0.5, 0.8333, 0.1711], ["Ga", 0.5, 0.3333, 0.1711], ["Ga", 0.6667, 0.6667, 0.1711], ["Ga", 0.8333, 1.0, 0.1711], ["Ga", 0.6667, 0.1667, 0.1711], ["Ga", 0.8333, 0.5, 0.1711], ["Ga", 0.0, 0.8333, 0.1711], ["Ga", 1.0, 0.3333, 0.1711], ["N", 0.0, 0.5, 0.1851], ["N", 0.1667, 0.8333, 0.1851], ["N", 0.0, 0.0, 0.1851], ["N", 0.1667, 0.3333, 0.1851], ["N", 0.3333, 0.6667, 0.1851], ["N", 0.3333, 0.1667, 0.1851], ["N", 0.5, 0.5, 0.1851], ["N", 0.6667, 0.8333, 0.1851], ["N", 0.5, 0.0, 0.1851], ["N", 0.6667, 0.3333, 0.1851], ["N", 0.8333, 0.6667, 0.1851], ["N", 0.8333, 0.1667, 0.1851], ["Ga", 0.0, 0.5, 0.2281], ["Ga", 0.1667, 0.8333, 0.2281], ["Ga", 0.0, 0.0, 0.2281], ["Ga", 0.1667, 0.3333, 0.2281], ["Ga", 0.3333, 0.6667, 0.2281], ["Ga", 0.3333, 0.1667, 0.2281], ["Ga", 0.5, 0.5, 0.2281], ["Ga", 0.6667, 0.8333, 0.2281], ["Ga", 0.5, 0.0, 0.2281], ["Ga", 0.6667, 0.3333, 0.2281], ["Ga", 0.8333, 0.6667, 0.2281], ["Ga", 0.8333, 0.1667, 0.2281], ["N", 0.1667, 0.6667, 0.2422], ["N", 0.3333, 1.0, 0.2422], ["N", 0.1667, 0.1667, 0.2422], ["N", 0.3333, 0.5, 0.2422], ["N", 0.5, 0.8333, 0.2422], ["N", 0.5, 0.3333, 0.2422], ["N", 0.6667, 0.6667, 0.2422], ["N", 0.8333, 1.0, 0.2422], ["N", 0.6667, 0.1667, 0.2422], ["N", 0.8333, 0.5, 0.2422], ["N", 0.0, 0.8333, 0.2422], ["N", 1.0, 0.3333, 0.2422], ["H", 0.3333, 1.0, 0.2646], ["H", 0.1667, 0.1667, 0.2646], ["H", 0.3333, 0.5, 0.2646], ["H", 0.5, 0.8333, 0.2646], ["H", 0.6667, 0.6667, 0.2646], ["H", 0.6667, 0.1667, 0.2646], ["H", 0.8333, 0.5, 0.2646], ["H", 0.0, 0.8333, 0.2646], ["H", 1.0, 0.3333, 0.2646], ["Lu", 0.4642, 0.8401, 0.8685], ["O", 0.7054, 0.805, 0.655], ["O", 0.9586, 0.6837, 0.8028], ["O", 0.4216, 0.631, 0.8697], ["O", 0.1586, 0.6158, 0.774], ["Lu", 0.0394, 0.5397, 0.8126], ["O", 0.1951, 0.7357, 0.8383], ["Lu", 0.1132, 0.7859, 0.879], ["O", 0.5034, 0.9038, 0.8182], ["O", 0.3689, 0.6446, 0.7147], ["Lu", 0.3759, 0.1924, 0.8448], ["B", 0.24, 0.8669, 0.8265], ["O", 0.9397, 0.1402, 0.8426], ["O", 0.2775, 0.2991, 0.8655], ["Lu", 0.8032, 0.1867, 0.8769], ["O", 0.8342, 0.1591, 0.9617], ["B", 0.6807, 0.3928, 0.7244], ["O", 0.3485, 0.6763, 0.6539], ["O", 0.7006, 0.8354, 0.9581], ["O", 0.5926, 0.69, 0.7916], ["O", 0.1103, 0.2437, 0.8053], ["O", 0.7055, 0.3853, 0.9601], ["O", 0.2325, 0.9654, 0.843], ["O", 0.0282, 0.8972, 0.9026], ["O", 0.0168, 0.7626, 0.7396], ["O", 0.0214, 0.018, 0.9586], ["O", 0.1169, 0.9952, 0.7071], ["Lu", 0.7301, 0.0217, 0.8137], ["Lu", 0.0141, 0.2251, 0.9358], ["B", 0.2657, 0.2297, 0.8913], ["Lu", 0.1946, 0.4906, 0.743], ["O", 0.276, 0.3706, 0.7676], ["O", 0.2991, 0.489, 0.9208], ["B", 0.4258, 0.8899, 0.7937], ["Lu", 0.7384, 0.5397, 0.8736], ["O", 0.637, 0.262, 0.7138], ["B", 0.253, 0.0497, 0.7212], ["O", 0.649, 0.1625, 0.9074], ["O", 0.1633, 0.3556, 0.7077], ["Lu", 0.475, 0.1667, 0.6799], ["O", 0.8152, 0.1818, 0.7662], ["B", 0.5068, 0.7399, 0.7196], ["O", 0.1773, 0.8263, 0.6582], ["Lu", 0.5237, 0.6196, 0.9136], ["O", 0.6854, 0.9711, 0.8626], ["B", 0.8795, 0.3248, 0.7585], ["O", 0.8346, 0.8143, 0.6973], ["O", 0.318, 0.8875, 0.8959], ["Lu", 0.1876, 0.5102, 0.6772], ["B", 0.7911, 0.7648, 0.6694], ["O", 0.8377, 0.6354, 0.9602], ["Lu", 0.1995, 0.0322, 0.933], ["O", 0.7583, 0.8434, 0.8267], ["Lu", 0.8654, 0.8195, 0.9366], ["Lu", 0.861, 0.9208, 0.8704], ["O", 0.5754, 0.4491, 0.9041], ["Lu", 0.3999, 0.2707, 0.7561], ["O", 0.6209, 0.4136, 0.7492], ["O", 0.4504, 0.5135, 0.9597], ["O", 0.4885, 0.9691, 0.96], ["O", 0.3492, 0.1687, 0.8947], ["B", 0.9975, 0.4977, 0.9013], ["Lu", 0.0204, 0.7347, 0.6906], ["O", 0.8161, 0.1725, 0.6597], ["O", 0.1915, 0.3567, 0.6515], ["Lu", 0.3635, 0.8307, 0.6843], ["B", 0.647, 0.7071, 0.7636], ["O", 0.3281, 0.1865, 0.6542], ["B", 0.8786, 0.6865, 0.8246], ["O", 0.1656, 0.2001, 0.9111], ["O", 0.5964, 0.3249, 0.8455], ["O", 0.7775, 0.725, 0.7607], ["O", 0.5087, 0.812, 0.9139], ["O", 0.9229, 0.742, 0.8518], ["B", 0.3087, 0.4929, 0.9523], ["O", 0.8616, 0.0578, 0.9066], ["O", 0.3037, 0.6201, 0.9627], ["Lu", 0.1708, 0.1962, 0.6814], ["O", 0.9839, 0.0424, 0.6577], ["B", 0.0453, 0.2575, 0.8298], ["O", 0.3348, 0.2591, 0.8035], ["O", 0.189, 0.3647, 0.9639], ["O", 0.73, 0.6193, 0.8204], ["O", 0.8491, 0.9951, 0.7738], ["Lu", 0.5458, 0.2677, 0.9259], ["B", 0.6917, 0.7196, 0.8132], ["Lu", 0.3234, 0.7939, 0.9364], ["O", 0.8804, 0.0755, 0.7253], ["O", 0.8405, 0.6853, 0.6567], ["O", 0.5703, 0.8623, 0.7041], ["O", 0.874, 0.4097, 0.7799], ["B", 0.2406, 0.2969, 0.7935], ["O", 0.1332, 0.605, 0.8963], ["B", 0.7185, 0.326, 0.8377], ["O", 0.3419, 0.2052, 0.7125], ["Lu", 0.2328, 0.8212, 0.7513], ["O", 0.9479, 0.3735, 0.7329], ["O", 0.1621, 0.6714, 0.7085], ["Lu", 0.784, 0.9926, 0.6833], ["Lu", 0.8278, 0.3446, 0.6848], ["O", 0.3293, 0.9767, 0.7115], ["O", 0.7413, 0.7347, 0.8964], ["O", 0.3772, 0.1787, 0.9584], ["Lu", 0.9453, 0.9122, 0.7395], ["O", 0.2448, 0.0457, 0.7533], ["O", 0.9828, 0.3633, 0.9024], ["Lu", 0.6675, 0.002, 0.9346], ["O", 0.0816, 0.3909, 0.8386], ["O", 0.4941, 0.0078, 0.657], ["B", 0.8377, 0.5069, 0.9582], ["O", 0.7213, 0.2054, 0.8328], ["Lu", 0.2226, 0.4697, 0.8783], ["B", 0.8482, 0.0856, 0.7539], ["O", 0.8401, 0.4509, 0.8421], ["O", 0.1791, 0.852, 0.9574], ["O", 0.8931, 0.5299, 0.9008], ["O", 0.9978, 0.4995, 0.6589], ["O", 0.3014, 0.9002, 0.799], ["O", 0.4477, 0.8759, 0.7658], ["O", 0.6613, 0.3283, 0.6569], ["Lu", 0.8538, 0.5833, 0.76], ["O", 0.5742, 0.7022, 0.7398], ["O", 0.9576, 0.5023, 0.961], ["O", 0.8027, 0.5056, 0.7134]]}, "structure_after_r2scan": {"lattice_angstrom": [[9.567, 5.524, 0.0], [-9.567, 5.524, 0.0], [0.0, 0.0, 45.542]], "sites_fractional": [["Ga", 0.9958, 0.4984, 0.616], ["Ga", 0.1683, 0.8328, 0.6181], ["Ga", 0.9977, 0.0051, 0.6187], ["Ga", 0.1626, 0.3285, 0.6117], ["Ga", 0.3353, 0.6676, 0.6151], ["Ga", 0.327, 0.1639, 0.6148], ["Ga", 0.4965, 0.4962, 0.6082], ["Ga", 0.6692, 0.8286, 0.6161], ["Ga", 0.4993, 0.0006, 0.6165], ["Ga", 0.6646, 0.3313, 0.6168], ["Ga", 0.8356, 0.6668, 0.6158], ["Ga", 0.8303, 0.1663, 0.6189], ["N", 0.1653, 0.6643, 0.6021], ["N", 0.3318, 0.9984, 0.6018], ["N", 0.162, 0.1615, 0.6002], ["N", 0.3329, 0.5006, 0.6], ["N", 0.5044, 0.8339, 0.6027], ["N", 0.4986, 0.3306, 0.6013], ["N", 0.6666, 0.6628, 0.6014], ["N", 0.8296, 0.9998, 0.6028], ["N", 0.6662, 0.1664, 0.6023], ["N", 0.8303, 0.4995, 0.6022], ["N", 0.0008, 0.8368, 0.6036], ["N", 0.9933, 0.3307, 0.6016], ["Ga", 0.1659, 0.6667, 0.5595], ["Ga", 0.3328, 0.9989, 0.5594], ["Ga", 0.1654, 0.1645, 0.5584], ["Ga", 0.3321, 0.5006, 0.5575], ["Ga", 0.5012, 0.8343, 0.5595], ["Ga", 0.5001, 0.331, 0.5582], ["Ga", 0.6686, 0.6681, 0.5581], ["Ga", 0.8338, 0.0014, 0.56], ["Ga", 0.6672, 0.1662, 0.5598], ["Ga", 0.833, 0.4998, 0.5593], ["Ga", 0.0016, 0.8354, 0.5603], ["Ga", 0.9973, 0.3325, 0.5591], ["N", 0.0, 0.5, 0.545], ["N", 0.1667, 0.8333, 0.545], ["N", 0.0, 0.0, 0.545], ["N", 0.1667, 0.3333, 0.545], ["N", 0.3333, 0.6667, 0.545], ["N", 0.3333, 0.1667, 0.545], ["N", 0.5, 0.5, 0.545], ["N", 0.6667, 0.8333, 0.545], ["N", 0.5, 0.0, 0.545], ["N", 0.6667, 0.3333, 0.545], ["N", 0.8333, 0.6667, 0.545], ["N", 0.8333, 0.1667, 0.545], ["Ga", 0.0, 0.5, 0.502], ["Ga", 0.1667, 0.8333, 0.502], ["Ga", 0.0, 0.0, 0.502], ["Ga", 0.1667, 0.3333, 0.502], ["Ga", 0.3333, 0.6667, 0.502], ["Ga", 0.3333, 0.1667, 0.502], ["Ga", 0.5, 0.5, 0.502], ["Ga", 0.6667, 0.8333, 0.502], ["Ga", 0.5, 0.0, 0.502], ["Ga", 0.6667, 0.3333, 0.502], ["Ga", 0.8333, 0.6667, 0.502], ["Ga", 0.8333, 0.1667, 0.502], ["N", 0.1667, 0.6667, 0.488], ["N", 0.3333, 1.0, 0.488], ["N", 0.1667, 0.1667, 0.488], ["N", 0.3333, 0.5, 0.488], ["N", 0.5, 0.8333, 0.488], ["N", 0.5, 0.3333, 0.488], ["N", 0.6667, 0.6667, 0.488], ["N", 0.8333, 1.0, 0.488], ["N", 0.6667, 0.1667, 0.488], ["N", 0.8333, 0.5, 0.488], ["N", 0.0, 0.8333, 0.488], ["N", 1.0, 0.3333, 0.488], ["Ga", 0.1667, 0.6667, 0.445], ["Ga", 0.3333, 1.0, 0.445], ["Ga", 0.1667, 0.1667, 0.445], ["Ga", 0.3333, 0.5, 0.445], ["Ga", 0.5, 0.8333, 0.445], ["Ga", 0.5, 0.3333, 0.445], ["Ga", 0.6667, 0.6667, 0.445], ["Ga", 0.8333, 1.0, 0.445], ["Ga", 0.6667, 0.1667, 0.445], ["Ga", 0.8333, 0.5, 0.445], ["Ga", 0.0, 0.8333, 0.445], ["Ga", 1.0, 0.3333, 0.445], ["N", 0.0, 0.5, 0.4309], ["N", 0.1667, 0.8333, 0.4309], ["N", 0.0, 0.0, 0.4309], ["N", 0.1667, 0.3333, 0.4309], ["N", 0.3333, 0.6667, 0.4309], ["N", 0.3333, 0.1667, 0.4309], ["N", 0.5, 0.5, 0.4309], ["N", 0.6667, 0.8333, 0.4309], ["N", 0.5, 0.0, 0.4309], ["N", 0.6667, 0.3333, 0.4309], ["N", 0.8333, 0.6667, 0.4309], ["N", 0.8333, 0.1667, 0.4309], ["Ga", 0.0, 0.5, 0.388], ["Ga", 0.1667, 0.8333, 0.388], ["Ga", 0.0, 0.0, 0.388], ["Ga", 0.1667, 0.3333, 0.388], ["Ga", 0.3333, 0.6667, 0.388], ["Ga", 0.3333, 0.1667, 0.388], ["Ga", 0.5, 0.5, 0.388], ["Ga", 0.6667, 0.8333, 0.388], ["Ga", 0.5, 0.0, 0.388], ["Ga", 0.6667, 0.3333, 0.388], ["Ga", 0.8333, 0.6667, 0.388], ["Ga", 0.8333, 0.1667, 0.388], ["N", 0.1667, 0.6667, 0.3739], ["N", 0.3333, 1.0, 0.3739], ["N", 0.1667, 0.1667, 0.3739], ["N", 0.3333, 0.5, 0.3739], ["N", 0.5, 0.8333, 0.3739], ["N", 0.5, 0.3333, 0.3739], ["N", 0.6667, 0.6667, 0.3739], ["N", 0.8333, 1.0, 0.3739], ["N", 0.6667, 0.1667, 0.3739], ["N", 0.8333, 0.5, 0.3739], ["N", 0.0, 0.8333, 0.3739], ["N", 1.0, 0.3333, 0.3739], ["H", 0.3333, 1.0, 0.3515], ["H", 0.1667, 0.1667, 0.3515], ["H", 0.3333, 0.5, 0.3515], ["H", 0.5, 0.8333, 0.3515], ["H", 0.6667, 0.6667, 0.3515], ["H", 0.6667, 0.1667, 0.3515], ["H", 0.8333, 0.5, 0.3515], ["H", 0.0, 0.8333, 0.3515], ["H", 1.0, 0.3333, 0.3515], ["Ga", 0.0023, 0.502, 0.0008], ["Ga", 0.1675, 0.8369, 0.9991], ["Ga", 0.0048, 0.0063, 0.9993], ["Ga", 0.172, 0.3378, 0.0035], ["Ga", 0.3337, 0.6629, 0.0023], ["Ga", 0.3423, 0.1705, 0.9979], ["Ga", 0.4965, 0.5026, 0.9995], ["Ga", 0.6701, 0.833, 0.9972], ["Ga", 0.4977, 0.9974, 0.9997], ["Ga", 0.6698, 0.3373, 0.0015], ["Ga", 0.8343, 0.6656, 0.0029], ["Ga", 0.8328, 0.1667, 0.0011], ["N", 0.1678, 0.6699, 0.014], ["N", 0.3345, 0.0021, 0.0141], ["N", 0.1734, 0.1688, 0.0136], ["N", 0.3361, 0.5015, 0.0172], ["N", 0.504, 0.8321, 0.0135], ["N", 0.5033, 0.3387, 0.0134], ["N", 0.6669, 0.6668, 0.0133], ["N", 0.8346, 0.9989, 0.0138], ["N", 0.6647, 0.1674, 0.0137], ["N", 0.8356, 0.501, 0.0162], ["N", 0.0004, 0.836, 0.0136], ["N", 0.0007, 0.3349, 0.0146], ["Ga", 0.1667, 0.6675, 0.0569], ["Ga", 0.3336, 0.0006, 0.0566], ["Ga", 0.168, 0.1662, 0.0566], ["Ga", 0.3342, 0.5005, 0.0585], ["Ga", 0.5014, 0.8335, 0.0565], ["Ga", 0.4997, 0.334, 0.0565], ["Ga", 0.6658, 0.6669, 0.0565], ["Ga", 0.8333, 0.999, 0.0565], ["Ga", 0.6659, 0.1664, 0.0568], ["Ga", 0.8335, 0.4999, 0.0581], ["Ga", 0.0008, 0.8344, 0.0568], ["Ga", 0.9998, 0.3337, 0.0573], ["N", 0.0, 0.5, 0.0711], ["N", 0.1667, 0.8333, 0.0711], ["N", 0.0, 0.0, 0.0711], ["N", 0.1667, 0.3333, 0.0711], ["N", 0.3333, 0.6667, 0.0711], ["N", 0.3333, 0.1667, 0.0711], ["N", 0.5, 0.5, 0.0711], ["N", 0.6667, 0.8333, 0.0711], ["N", 0.5, 0.0, 0.0711], ["N", 0.6667, 0.3333, 0.0711], ["N", 0.8333, 0.6667, 0.0711], ["N", 0.8333, 0.1667, 0.0711], ["Ga", 0.0, 0.5, 0.1141], ["Ga", 0.1667, 0.8333, 0.1141], ["Ga", 0.0, 0.0, 0.1141], ["Ga", 0.1667, 0.3333, 0.1141], ["Ga", 0.3333, 0.6667, 0.1141], ["Ga", 0.3333, 0.1667, 0.1141], ["Ga", 0.5, 0.5, 0.1141], ["Ga", 0.6667, 0.8333, 0.1141], ["Ga", 0.5, 0.0, 0.1141], ["Ga", 0.6667, 0.3333, 0.1141], ["Ga", 0.8333, 0.6667, 0.1141], ["Ga", 0.8333, 0.1667, 0.1141], ["N", 0.1667, 0.6667, 0.1281], ["N", 0.3333, 1.0, 0.1281], ["N", 0.1667, 0.1667, 0.1281], ["N", 0.3333, 0.5, 0.1281], ["N", 0.5, 0.8333, 0.1281], ["N", 0.5, 0.3333, 0.1281], ["N", 0.6667, 0.6667, 0.1281], ["N", 0.8333, 1.0, 0.1281], ["N", 0.6667, 0.1667, 0.1281], ["N", 0.8333, 0.5, 0.1281], ["N", 0.0, 0.8333, 0.1281], ["N", 1.0, 0.3333, 0.1281], ["Ga", 0.1667, 0.6667, 0.1711], ["Ga", 0.3333, 1.0, 0.1711], ["Ga", 0.1667, 0.1667, 0.1711], ["Ga", 0.3333, 0.5, 0.1711], ["Ga", 0.5, 0.8333, 0.1711], ["Ga", 0.5, 0.3333, 0.1711], ["Ga", 0.6667, 0.6667, 0.1711], ["Ga", 0.8333, 1.0, 0.1711], ["Ga", 0.6667, 0.1667, 0.1711], ["Ga", 0.8333, 0.5, 0.1711], ["Ga", 0.0, 0.8333, 0.1711], ["Ga", 1.0, 0.3333, 0.1711], ["N", 0.0, 0.5, 0.1851], ["N", 0.1667, 0.8333, 0.1851], ["N", 0.0, 0.0, 0.1851], ["N", 0.1667, 0.3333, 0.1851], ["N", 0.3333, 0.6667, 0.1851], ["N", 0.3333, 0.1667, 0.1851], ["N", 0.5, 0.5, 0.1851], ["N", 0.6667, 0.8333, 0.1851], ["N", 0.5, 0.0, 0.1851], ["N", 0.6667, 0.3333, 0.1851], ["N", 0.8333, 0.6667, 0.1851], ["N", 0.8333, 0.1667, 0.1851], ["Ga", 0.0, 0.5, 0.2281], ["Ga", 0.1667, 0.8333, 0.2281], ["Ga", 0.0, 0.0, 0.2281], ["Ga", 0.1667, 0.3333, 0.2281], ["Ga", 0.3333, 0.6667, 0.2281], ["Ga", 0.3333, 0.1667, 0.2281], ["Ga", 0.5, 0.5, 0.2281], ["Ga", 0.6667, 0.8333, 0.2281], ["Ga", 0.5, 0.0, 0.2281], ["Ga", 0.6667, 0.3333, 0.2281], ["Ga", 0.8333, 0.6667, 0.2281], ["Ga", 0.8333, 0.1667, 0.2281], ["N", 0.1667, 0.6667, 0.2422], ["N", 0.3333, 1.0, 0.2422], ["N", 0.1667, 0.1667, 0.2422], ["N", 0.3333, 0.5, 0.2422], ["N", 0.5, 0.8333, 0.2422], ["N", 0.5, 0.3333, 0.2422], ["N", 0.6667, 0.6667, 0.2422], ["N", 0.8333, 1.0, 0.2422], ["N", 0.6667, 0.1667, 0.2422], ["N", 0.8333, 0.5, 0.2422], ["N", 0.0, 0.8333, 0.2422], ["N", 1.0, 0.3333, 0.2422], ["H", 0.3333, 1.0, 0.2646], ["H", 0.1667, 0.1667, 0.2646], ["H", 0.3333, 0.5, 0.2646], ["H", 0.5, 0.8333, 0.2646], ["H", 0.6667, 0.6667, 0.2646], ["H", 0.6667, 0.1667, 0.2646], ["H", 0.8333, 0.5, 0.2646], ["H", 0.0, 0.8333, 0.2646], ["H", 1.0, 0.3333, 0.2646], ["Lu", 0.4786, 0.8429, 0.8661], ["O", 0.7058, 0.8037, 0.6562], ["O", 0.9555, 0.6788, 0.8029], ["O", 0.432, 0.6373, 0.8681], ["O", 0.1698, 0.6193, 0.7758], ["Lu", 0.043, 0.543, 0.8132], ["O", 0.1971, 0.7387, 0.84], ["Lu", 0.107, 0.7849, 0.8804], ["O", 0.5102, 0.9251, 0.8197], ["O", 0.3849, 0.7198, 0.7297], ["Lu", 0.3747, 0.1988, 0.8452], ["B", 0.2423, 0.8702, 0.8283], ["O", 0.95, 0.1459, 0.8411], ["O", 0.2736, 0.3059, 0.8658], ["Lu", 0.8165, 0.2049, 0.8765], ["O", 0.8329, 0.1563, 0.9615], ["B", 0.6707, 0.3772, 0.726], ["O", 0.3465, 0.6616, 0.655], ["O", 0.6922, 0.8277, 0.956], ["O", 0.5979, 0.7036, 0.7916], ["O", 0.1206, 0.293, 0.8049], ["O", 0.7072, 0.3876, 0.9605], ["O", 0.2408, 0.9708, 0.8449], ["O", 0.0238, 0.903, 0.9019], ["O", 0.0223, 0.7478, 0.7397], ["O", 0.0214, 0.0182, 0.9584], ["O", 0.112, 0.9785, 0.7044], ["Lu", 0.7403, 0.0344, 0.8131], ["Lu", 0.0162, 0.2273, 0.9358], ["B", 0.2681, 0.2395, 0.8918], ["Lu", 0.1995, 0.5022, 0.7416], ["O", 0.2783, 0.3685, 0.7654], ["O", 0.3104, 0.4923, 0.9208], ["B", 0.4378, 0.925, 0.7955], ["Lu", 0.7439, 0.5518, 0.874], ["O", 0.6275, 0.2482, 0.7142], ["B", 0.2421, 0.0327, 0.7201], ["O", 0.6572, 0.1754, 0.9066], ["O", 0.1995, 0.3797, 0.7062], ["Lu", 0.468, 0.1553, 0.6802], ["O", 0.8316, 0.1814, 0.7667], ["B", 0.5271, 0.8008, 0.7266], ["O", 0.1767, 0.8154, 0.6576], ["Lu", 0.5366, 0.6353, 0.9172], ["O", 0.6939, 0.9844, 0.8624], ["B", 0.8913, 0.3238, 0.7588], ["O", 0.8362, 0.8086, 0.6981], ["O", 0.2916, 0.9141, 0.9035], ["Lu", 0.1677, 0.4948, 0.6738], ["B", 0.7917, 0.7612, 0.6704], ["O", 0.8374, 0.6376, 0.9606], ["Lu", 0.2095, 0.0288, 0.9306], ["O", 0.7582, 0.8505, 0.8274], ["Lu", 0.8717, 0.8235, 0.9369], ["Lu", 0.8662, 0.9298, 0.8706], ["O", 0.5899, 0.4641, 0.9058], ["Lu", 0.3881, 0.2525, 0.7568], ["O", 0.6109, 0.3971, 0.7507], ["O", 0.4537, 0.5138, 0.9606], ["O", 0.4914, 0.9699, 0.9601], ["O", 0.3612, 0.1891, 0.8943], ["B", 0.0138, 0.5155, 0.9031], ["Lu", 0.023, 0.7324, 0.6908], ["O", 0.814, 0.1663, 0.6602], ["O", 0.1709, 0.3351, 0.6505], ["Lu", 0.3615, 0.8208, 0.6845], ["B", 0.6621, 0.731, 0.7645], ["O", 0.3254, 0.1825, 0.6542], ["B", 0.8788, 0.6902, 0.8245], ["O", 0.1679, 0.2004, 0.9118], ["O", 0.5947, 0.3262, 0.8441], ["O", 0.7802, 0.7232, 0.7611], ["O", 0.5019, 0.8206, 0.9123], ["O", 0.9269, 0.7526, 0.851], ["B", 0.3126, 0.4939, 0.9525], ["O", 0.8653, 0.0702, 0.9058], ["O", 0.3085, 0.6222, 0.9625], ["Lu", 0.1711, 0.1921, 0.682], ["O", 0.984, 0.0368, 0.6578], ["B", 0.0488, 0.2735, 0.831], ["O", 0.3152, 0.2486, 0.8035], ["O", 0.1911, 0.3673, 0.9637], ["O", 0.7298, 0.6255, 0.8208], ["O", 0.8739, 0.0009, 0.7754], ["Lu", 0.5484, 0.2746, 0.9257], ["B", 0.6926, 0.7267, 0.814], ["Lu", 0.317, 0.7936, 0.9368], ["O", 0.9053, 0.0785, 0.7263], ["O", 0.8405, 0.6817, 0.6569], ["O", 0.5781, 0.8969, 0.7042], ["O", 0.8823, 0.409, 0.7797], ["B", 0.2387, 0.3062, 0.7925], ["O", 0.1538, 0.6203, 0.8998], ["B", 0.7198, 0.3311, 0.8376], ["O", 0.333, 0.1886, 0.7128], ["Lu", 0.2491, 0.8186, 0.7525], ["O", 0.9586, 0.3709, 0.7329], ["O", 0.1561, 0.6437, 0.7055], ["Lu", 0.7929, 0.9917, 0.6854], ["Lu", 0.8166, 0.3381, 0.6845], ["O", 0.3201, 0.9614, 0.7116], ["O", 0.7431, 0.7435, 0.8963], ["O", 0.3798, 0.1791, 0.9581], ["Lu", 0.9648, 0.9105, 0.7418], ["O", 0.2197, 0.0261, 0.7523], ["O", 0.9891, 0.3786, 0.9046], ["Lu", 0.6667, 0.009, 0.9331], ["O", 0.069, 0.3955, 0.8438], ["O", 0.484, 0.9983, 0.6563], ["B", 0.8386, 0.5099, 0.9588], ["O", 0.7303, 0.215, 0.832], ["Lu", 0.2346, 0.4814, 0.879], ["B", 0.8716, 0.0886, 0.755], ["O", 0.8395, 0.4566, 0.8433], ["O", 0.175, 0.8511, 0.959], ["O", 0.9179, 0.5602, 0.8995], ["O", 0.9793, 0.4873, 0.6568], ["O", 0.2987, 0.9022, 0.8002], ["O", 0.4762, 0.9434, 0.7677], ["O", 0.6521, 0.3191, 0.6567], ["Lu", 0.8493, 0.576, 0.7601], ["O", 0.6206, 0.7775, 0.7415], ["O", 0.9591, 0.5066, 0.9613], ["O", 0.7922, 0.4905, 0.7147]]}, "definitions": "The barrier for holes is the channel's valence edge less the insulator's, and that for electrons is the insulator's conduction edge less the channel's. By our own rule, the glass's valence edge passes over one filled level for every 20 anions, which in oxides usually puts it 0.2 to 0.7 eV under the highest, and with nitrogen can put it further. Its conduction edge passes over up to as many empty levels that are spread over fewer than ten atoms.", "run_times": ["r²SCAN and HSE06 on the channel's crystal (4 atoms): 11 s on 16 vCPUs (Intel Xeon).", "melt, quench and vibrations of the glass with PET-MAD, 6 runs (110 atoms): 1,332 to 1,595 s each on 4 vCPUs (Intel Xeon).", "r²SCAN relaxation of the glass in the DFT code, 6 runs (110 atoms): 280 to 858 s each on 16 vCPUs (AMD EPYC, Intel Xeon).", "levels of the glass in the DFT code, once with HSE06 and twice with dielectric-dependent PBE0, 6 runs (110 atoms): 381 to 965 s each on 16 vCPUs (AMD EPYC).", "melt and quench of the insulator on the channel with PET-MAD, 10 runs (292 atoms): 625 to 1,617 s each on 16 vCPUs (AMD EPYC, Intel Xeon).", "r²SCAN relaxation of the stack in the DFT code, 10 runs (382 atoms): 405 to 1,463 s each on 16 vCPUs (AMD EPYC, Intel Xeon)."]}